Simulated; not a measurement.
{"what": "The passage of one Ru atom through monolayer 1H-MoTe₂ with one Te vacancy in the upper face.", "series": ["Metals through monolayer 1H-MoTe₂ with one Te vacancy in the upper face (the metal changes)", "Ru through openings in monolayer 1H-MoTe₂ (the opening changes)", "Ru through sheets with one chalcogen vacancy in the upper face (the sheet changes)"], "method": "Plane-wave PAW DFT in our DFT code, with a smooth cutoff about 450 eV, Gaussian smearing of 0.01 eV, a dipole correction and a search for lower electronic states at each minimum and top. Structures, and every value that names no other method, are from r²SCAN+rVV10 on Γ alone, at its own lattice constant. The values of HSE06+rVV10, rev-vdW-DF2, RPBE are single points at those structures, and not their own minima or saddles. HSE06's rVV10 has our DFT code's own fitted damping. RPBE has no dispersion. Each value under energies includes the change that r²SCAN+rVV10 gave on a Γ-centred 3×3 k-mesh. The periodic cell is neutral, with one guest, and the sheet free-standing, with no substrate, metal film or field. Energies are static, with no zero-point or thermal terms, and with collinear spin and no spin–orbit coupling.", "search": "The learned potential PET-MAD-S 1.6 proposed the structures: it dropped the atom on up to ten spots of each face (or of one, where they're alike) and put it at 16 random places in the sheet, all within 2.6 Å of the defect's middle, and relaxed 14 ways through, of which 1 had its minima relaxed in DFT. The minima and tops given here were then relaxed in r²SCAN+rVV10, with every atom free and the cell fixed, the tops by a climbing elastic band. The atom was also dropped into the widest channel, and straight over the potential's best landing, in r²SCAN+rVV10 itself. The path is the lowest over all those hops, which may be joined through copies by symmetry. Hops that looked far lower than the highest weren't climbed. No path was tried on which the atom stays behind in place of one of the sheet's, so a lower route may exist. The landings and the path were chosen on the coarser k-mesh. In choosing the deepest minimum, one more within 0.15 eV of the lowest was also compared on the finer one.", "lab_check": "The barriers are unchecked, as we found no measured one for a metal's passage through a known opening. Against related measurements, mostly on supported sheets or bulk crystals, r²SCAN+rVV10 missed two of our marks. Taking a top under the free atom's energy plus 0.3 eV as passable, it gave 4 of 5 reported outcomes (3 of them inferred with DFT's help), but not the only one that was blocked, Au at bilayer silica. For K on graphene it gave a binding 46% (0.46 eV) stronger, and a height just over 7% lower, than those on graphite, against marks of 25% and 7%. It met our marks on 6 bond lengths in graphene's holes (1.2% off on average; 4 are EXAFS fits of N-doped carbon powders) and on adatoms' sites and magnetism (5 of 6 right, but not Co's site).", "known_errors": "The search can miss a lower path or minimum. A second one, with other random starts and twice the effort, moved 5 of 58 random cases' barriers by over 0.1 eV: one down by 0.4 eV (53%), and four up by 8 to 14%. Another learned potential led DFT to a barrier over 0.1 eV lower in 2 of 27 (by 4 to 5%), and to such a deeper minimum in 1 of 28 (by 7% of its binding). Cells about twice as large moved 10 barriers by 0.05 eV on average (1.5% of their mean, but 45% of the smallest), and their binding energies by up to 7%, though the cases that depend most on the k-mesh weren't among them. In 4 cases VASP, on the same structures, differed by up to 0.02 eV in the barrier (at most 8%) and up to 0.13 eV in the binding energy (29% of that one).", "definitions": "A minimum counts if the guest has pulled none of the sheet's atoms from its place and lies within 3.4 Å of the defect's axis, or else only where no other was found. A landing is the lowest such one that an atom dropped from that side relaxed into, which can lie within the sheet, or at which the proposed paths stopped at over 2.3 Å from the middle on that side, if the way from there has the same top. A barrier is the path's top over that landing, so it leaves out the energy to get away again afterwards. The binding energy is the free atom's and the empty sheet's, less that of the deepest minimum that counts, which needn't lie on the path. A height is over the sheet's middle plane, as that lies about the atom. The solid metal is hcp Ru.", "empty_sheet": {"cell": "Mo21Te41", "unstrained_lattice_constant_A": 3.54, "faces_are_alike": false, "widest_straight_channel_radius_to_the_nuclei_A": 1.93, "cell_moment_muB": {"r²SCAN+rVV10": 0.0, "HSE06+rVV10": 0.0, "rev-vdW-DF2": 0.0, "RPBE": 0.0}, "highest_filled_and_lowest_empty_level_from_the_upper_vacuum_eV": {"r²SCAN+rVV10": [-5.1, -4.12], "HSE06+rVV10": [-5.35, -3.97]}, "about": "This is the lowest form that was found from starts near the plain cut. One whose atoms have hopped to other sites could be lower.", "largest_move_as_the_opening_relaxed_A": 0.22}, "free_atom_moment_muB": {"r²SCAN+rVV10": 4.0, "HSE06+rVV10": 4.0, "rev-vdW-DF2": 4.0, "RPBE": 4.0}, "outcome": "On the way from below the atom meets a trap, out of which it has to climb about 0.4 eV in r²SCAN+rVV10, more than the barrier from that side. A negative barrier means that those single points put the top's structure under the landing's, so that they show no barrier at that structure.", "energies": {"barrier_from_above_eV": {"r²SCAN+rVV10": 3.09, "HSE06+rVV10": 3.15, "rev-vdW-DF2": 3.07, "RPBE": 2.89}, "barrier_from_below_eV": {"r²SCAN+rVV10": 0.21, "HSE06+rVV10": 0.39, "rev-vdW-DF2": -0.01, "RPBE": 0.14}, "binding_energy_eV": {"r²SCAN+rVV10": 5.58, "HSE06+rVV10": 5.22, "rev-vdW-DF2": 6.09, "RPBE": 4.9}, "top_over_the_free_atom_eV": {"r²SCAN+rVV10": -2.5, "HSE06+rVV10": -2.07, "rev-vdW-DF2": -3.02, "RPBE": -2.01}, "deepest_minimum_over_the_solid_metal_eV": {"r²SCAN+rVV10": 1.09}, "top_over_the_solid_metal_eV": {"r²SCAN+rVV10": 4.18}, "deepest_minimum_over_an_adatom_on_the_perfect_sheet_eV": {"r²SCAN+rVV10": -2.88, "HSE06+rVV10": -2.76, "rev-vdW-DF2": -3.07, "RPBE": -2.74}, "top_over_an_adatom_on_the_perfect_sheet_eV": {"r²SCAN+rVV10": 0.2, "HSE06+rVV10": 0.39, "rev-vdW-DF2": -0.01, "RPBE": 0.14}}, "agreement": {"barrier_from_above": "The 4 functionals span 0.26 eV (8% of r²SCAN+rVV10's value), and agree on the sign.", "binding_energy": "The 4 functionals span 1.19 eV (21% of r²SCAN+rVV10's value), and agree on the sign.", "top_over_the_free_atom": "The 4 functionals span 1.01 eV (40% of r²SCAN+rVV10's value), and agree on the sign."}, "rates": {"about": "log₁₀ of the passages a second of an atom at the upper landing, by Arrhenius's law with an assumed, and not calculated, attempt frequency of 10¹³ per second. It leaves out getting away on the far side, and the atom's leaving by easier ways.", "at_100_C": {"r²SCAN+rVV10": -28.7, "HSE06+rVV10": -29.5, "rev-vdW-DF2": -28.5, "RPBE": -26.0, "spread_in_decades": 3.5}, "at_400_C": {"r²SCAN+rVV10": -10.1, "HSE06+rVV10": -10.6, "rev-vdW-DF2": -10.0, "RPBE": -8.6, "spread_in_decades": 1.9}}, "landing_from_above": {"height_A": 1.19, "nearest_neighbours_A": {"Mo": [2.33, 2.33, 2.93], "Te": [2.84, 2.84]}, "guest_hirshfeld_moment_muB": 0.0, "guest_bader_charge_e": -0.32, "largest_move_of_a_sheet_atom_A": 0.35, "cell_moment_muB": {"r²SCAN+rVV10": 0.0, "HSE06+rVV10": 0.0, "rev-vdW-DF2": 0.0, "RPBE": 0.0}, "highest_filled_and_lowest_empty_level_from_the_upper_vacuum_eV": {"r²SCAN+rVV10": [-5.0, -4.4], "HSE06+rVV10": [-5.27, -4.27]}}, "landing_from_below": {"height_A": -2.81, "nearest_neighbours_A": {"Te": [2.49, 2.49, 2.51], "Mo": [2.75]}, "guest_hirshfeld_moment_muB": 1.28, "guest_bader_charge_e": -0.1, "largest_move_of_a_sheet_atom_A": 0.33, "cell_moment_muB": {"r²SCAN+rVV10": 2.0, "HSE06+rVV10": 2.0, "rev-vdW-DF2": 2.0, "RPBE": 2.0}, "highest_filled_and_lowest_empty_level_from_the_upper_vacuum_eV": {"r²SCAN+rVV10": [-5.02, -4.38], "HSE06+rVV10": [-5.31, -4.22]}}, "top_of_the_path": {"height_A": -2.52, "nearest_neighbours_A": {"Te": [2.45, 2.48, 2.5], "Mo": [2.62]}, "guest_hirshfeld_moment_muB": 0.55, "guest_bader_charge_e": -0.2, "sheet_bonds_opened": ["Mo–Te from 2.71 to 3.44 Å"], "largest_move_of_a_sheet_atom_A": 0.5, "cell_moment_muB": {"r²SCAN+rVV10": 0.0, "HSE06+rVV10": 0.0, "rev-vdW-DF2": 0.0, "RPBE": 0.0}, "highest_filled_and_lowest_empty_level_from_the_upper_vacuum_eV": {"r²SCAN+rVV10": [-4.9, -4.54], "HSE06+rVV10": [-5.24, -4.5]}, "energy_of_bending_the_sheet_alone_eV": 2.12}, "path": {"about": "From above to below, in r²SCAN+rVV10, without the finer mesh. Energies count from the landing from above, and the images' include the smearing's entropy.", "steps": [{"minimum_eV": 0.0, "height_A": 1.19, "nearest_neighbours_A": {"Mo": [2.33, 2.33, 2.93], "Te": [2.84, 2.84]}}, {"hop": "not climbed, as it looked far lower than the highest"}, {"minimum_eV": 0.11, "height_A": 0.06, "nearest_neighbours_A": {"Mo": [2.4, 2.59, 2.75], "Te": [2.62, 2.64, 2.72, 2.83]}}, {"hop": "climbed", "top_eV": 3.12, "images_height_A": [0.06, -0.43, -0.55, -0.41, -0.34, -0.88, -1.6, -2.52, -2.81], "images_eV": [0.11, 1.0, 0.99, 0.81, 0.82, 1.23, 1.9, 3.12, 2.91], "images_cell_moment_muB": [0.0, 0.0, 0.0, 0.0, 0.0, 0.0, 0.0, 0.0, 2.0], "its_dips_relaxed": [{"minimum_eV": 0.58, "height_A": -0.28, "nearest_neighbours_A": {"Mo": [2.51, 3.18], "Te": [2.58, 2.6, 2.66, 2.72, 2.76]}}]}, {"minimum_eV": 2.91, "height_A": -2.81, "nearest_neighbours_A": {"Te": [2.49, 2.49, 2.51], "Mo": [2.75]}}], "crosses_this_far_from_the_axis_A": 1.9}, "structures": {"about": "Cartesian positions in Å, from r²SCAN+rVV10, of the guest and of 24 of the sheet's atoms about its way.", "cell": [[15.928, 3.065, 0.0], [-10.619, 12.261, 0.0], [0.0, 0.0, 18.0]], "empty": ["Mo -1.62 0.94 -0.09", "Te 0.00 0.00 -2.02", "Mo -3.53 4.06 0.01", "Te -1.71 2.95 1.76", "Te -1.78 3.03 -1.82", "Mo 3.49 -2.02 -0.03", "Mo 1.62 0.93 -0.09", "Te 3.41 0.00 1.76", "Te 3.51 0.03 -1.82", "Mo 0.00 4.03 -0.03", "Te 1.71 2.94 1.76", "Te 1.78 3.02 -1.81", "Te 0.00 6.08 1.79", "Mo -3.49 -2.02 -0.03", "Te -1.70 -2.95 1.76", "Te -1.73 -3.06 -1.82", "Mo -5.28 1.03 0.02", "Te -3.40 0.01 1.76", "Te -3.51 0.03 -1.81", "Te -5.29 3.06 1.82", "Te -5.32 3.07 -1.76", "Mo -0.01 -1.87 -0.09", "Te 1.69 -2.94 1.76", "Te 1.72 -3.06 -1.81"], "landing_from_above": ["Ru 0.00 0.86 1.11", "Mo -1.96 0.94 -0.15", "Te 0.00 0.07 -1.92", "Mo -3.54 4.02 0.01", "Te -1.76 2.96 1.85", "Te -1.76 3.08 -1.81", "Mo 3.55 -1.99 -0.04", "Mo 1.96 0.94 -0.15", "Te 3.55 -0.01 1.79", "Te 3.67 -0.06 -1.99", "Mo 0.00 4.06 0.07", "Te 1.76 2.96 1.85", "Te 1.77 3.08 -1.81", "Te 0.01 6.12 1.86", "Mo -3.55 -1.99 -0.04", "Te -1.73 -2.91 1.78", "Te -1.73 -3.01 -1.78", "Mo -5.32 1.02 -0.04", "Te -3.56 -0.01 1.79", "Te -3.67 -0.05 -1.99", "Te -5.33 3.03 1.80", "Te -5.33 3.08 -1.80", "Mo 0.00 -1.84 -0.02", "Te 1.73 -2.91 1.78", "Te 1.73 -3.00 -1.78"], "landing_from_below": ["Ru -1.85 1.07 -3.04", "Mo -1.62 0.94 -0.30", "Te 0.18 -0.11 -2.14", "Mo -3.56 4.07 -0.01", "Te -1.69 2.89 1.62", "Te -1.77 3.32 -1.97", "Mo 3.49 -2.01 0.00", "Mo 1.61 0.97 -0.11", "Te 3.39 0.02 1.77", "Te 3.55 0.04 -1.78", "Mo 0.06 4.06 -0.06", "Te 1.70 2.95 1.77", "Te 1.81 3.04 -1.84", "Te 0.00 6.07 1.80", "Mo -3.49 -2.08 -0.06", "Te -1.71 -2.95 1.77", "Te -1.73 -3.09 -1.84", "Mo -5.30 1.05 -0.01", "Te -3.33 0.03 1.62", "Te -3.75 -0.12 -1.97", "Te -5.27 3.05 1.82", "Te -5.33 3.08 -1.80", "Mo -0.04 -1.88 -0.10", "Te 1.67 -2.94 1.77", "Te 1.74 -3.09 -1.78"], "top_of_the_path": ["Ru -1.81 1.10 -2.74", "Mo -1.46 0.49 -0.22", "Te 0.30 -0.12 -2.28", "Mo -3.55 4.07 -0.02", "Te -1.61 2.73 1.47", "Te -1.71 3.43 -1.99", "Mo 3.52 -2.01 0.01", "Mo 1.61 1.02 -0.16", "Te 3.38 0.06 1.73", "Te 3.59 0.04 -1.78", "Mo 0.12 4.14 -0.09", "Te 1.71 2.97 1.75", "Te 1.84 3.09 -1.87", "Te 0.00 6.08 1.82", "Mo -3.54 -2.11 -0.05", "Te -1.73 -2.93 1.79", "Te -1.77 -3.11 -1.85", "Mo -5.36 1.05 0.00", "Te -3.42 0.00 1.64", "Te -3.79 -0.17 -1.90", "Te -5.25 3.05 1.83", "Te -5.34 3.09 -1.79", "Mo -0.15 -1.82 -0.13", "Te 1.63 -2.90 1.73", "Te 1.74 -3.09 -1.75"]}, "run_times": ["relaxation with r²SCAN+rVV10 in our DFT code (3 atoms): 9 s on 8 vCPUs (AMD EPYC).", "starting structures, relaxed by the learned potential PET-MAD-S 1.6 (62 atoms): 33 s on 4 vCPUs (AMD EPYC).", "r²SCAN+rVV10 relaxations in our DFT code, with searches for lower electronic states, 24 runs (62 to 63 atoms): 121 to 1,394 s each on 16 vCPUs (AMD EPYC, Intel Xeon).", "a search for resting places and paths, by the learned potential PET-MAD-S 1.6 (63 atoms): 1,124 s on 8 vCPUs (Intel Xeon).", "r²SCAN+rVV10 climbing elastic band in our DFT code, with a search for lower electronic states at its top (63 atoms): 3,471 s on 16 vCPUs (AMD EPYC).", "single points in our DFT code, with searches for lower electronic states, by r²SCAN+rVV10, rev-vdW-DF2, RPBE, 6 runs (1 to 63 atoms): 30 to 1,845 s each on 16 vCPUs (AMD EPYC).", "HSE06+rVV10 single point in our DFT code, started from r²SCAN+rVV10's, with searches for lower electronic states, 5 runs (1 to 63 atoms): 26 to 97 s each on one H200.", "single points in our DFT code, with searches for lower electronic states, by r²SCAN+rVV10 (62 atoms): 372 s on 16 vCPUs (AMD EPYC).", "r²SCAN+rVV10 relaxation of the solid metal in our DFT code (2 atoms): 10 s on 8 vCPUs (AMD EPYC)."]}